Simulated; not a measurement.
{"what": "the O 1s and Zn 2p XPS lines at a defect", "defect": "interstitial H", "place": "6.8 Å into the amorphous In₃GaZn₂O₈ from interface 2, amorphous In₃GaZn₂O₈ over amorphous Al₂O₃", "stack": "amorphous Al₂O₃ on amorphous In₃GaZn₂O₈", "series": ["XPS lines: interstitial H beside site 75 in a stack of amorphous Al₂O₃ on amorphous InGaZnO₄, and in stacks made from the same glass, by the channel's share of In among In and Ga", "XPS lines: interstitial H in a stack of amorphous Al₂O₃ on amorphous In₃GaZn₂O₈, by its depth at interface 2, amorphous In₃GaZn₂O₈ over amorphous Al₂O₃"], "model": "The clean cell has 270 atoms and is 11.0 × 11.0 Å in the plane. It repeats 15 Å of amorphous In₃GaZn₂O₈ and 12 Å of amorphous Al₂O₃, with no vacuum. The periodic stack has 15 Å of amorphous In₃GaZn₂O₈ and 12 Å of amorphous Al₂O₃, with two abrupt interfaces and no hydrogen. Both glasses were melted and quenched together, with walls to keep their cations from mixing, on the learned potential NEP89, and then annealed on the learned potential PET-MAD, while a restraint kept the layers from polarising along the normal. This one was chosen from 8 that r²SCAN relaxed, by their energies, gaps, built-in fields and odd coordinations. It was quenched as InGaZnO₄, and In then replaced half of the Ga, evenly in depth and on the sites with more neighbours. r²SCAN aged it by keeping whichever of 882 local disturbances lowered it, and relaxed its atoms and its period at a fixed area. The glass rearranged on that replacement, with atoms moving by up to 2.1 Å, so a site may have other neighbours than in the InGaZnO₄ stack. It is one model of many possible local structures.", "method": "XPS binding energies by ΔSCF in VASP 6.6.1, with plane waves to 420 eV and PAW potentials, in the screened hybrid HSE06, the meta-GGA r²SCAN and the GGA PBEsol, each self-consistent. A binding energy is the total energy with one core electron taken from one atom, less the ground state's, with the atoms held. The valence electrons relax about the hole. The hole is spherical and has no spin, and the other core electrons are frozen, so there are no multiplets, spin–orbit splittings, satellites or widths. The structures were relaxed beforehand in our DFT code's HSE06. The runs have the one k-point (¼, ¼, ¼). The electron leaves the cell, and the hole's periodic images are removed by this study's own solution of Komsa and Pasquarello's model, with the layers' calculated optical permittivities. That leaves a lone hole at its nearest interface, with the thick layer on each side going on for ever, and with any layer of under 8.5 Å between them as it is. No layer has free carriers. The defect has the lowest form that a search found near its site, from starts that were built by rule or proposed by learned potentials. It's named as it was built, and its bonds show what it became. Only a few of the added and near atoms have a hole. Most near ones were picked for a bond to an added atom or for the largest change of their potential in our DFT code, so they aren't typical. Each charge has the spin that a search for lower electronic states found in our DFT code, and keeps it with the hole. Of the charges that stayed at the defect, those given are up to three that HSE06 has lowest as the Fermi level crosses the upper half of the gap of amorphous In₃GaZn₂O₈, with the one at its top, and the neutral one of a bare O vacancy. None under −4 was tried, and those over +4 only for some impurities and added protons. The defect's own images are removed by that model too, with static permittivities, and its cell is lined up with the clean stack at the far atoms. The PAW files are Al_GW, Ga_d, H, In_d, O and Zn. VASP's warning from BRMIX comes once, as a charged cell's run starts from neutral atoms' densities, and is harmless there. Where mixing didn't settle, a run went on by direct minimisation, and any error from FEXCP is that first try's.", "known_errors": "Against measurements, this study's HSE06 values (r²SCAN's at metals) were off on average by 0.32 eV (28.4%) in 55 shifts of atoms at interfaces or defects (with the right sign in 50 of the 51 of 0.3 eV or more), 0.33 eV (12.1%) in 16 shifts between layers (with the right sign in 16 of the 16 of 0.3 eV or more) and 0.42 eV (42% of a typical shift of 1 eV) in 38 lines counted from another element's or from a metal's Fermi level. Our marks are 25% with nine right signs in ten for each of the first two groups, and 0.5 eV for the third. By those, the first misses. Without GeO₂'s values, whose miss led us to change Ge's PAW file, the first group was 0.29 eV (26.6%) off, and the first misses. 49 more measured values have no calculated one. A measured peak's assignment to a bonding is itself often inferred, and some were measured on another shell, as Ga's and Ge's 3d. Of the shifts in the first two groups, O's 12 were 0.50 eV (32.1%) off. As a test of the frozen core, HSE06's shifts between gas molecules were set against all-electron ΔSCF in PySCF: O 1s was, on average over 15 shifts, 0.02 eV (1%) off; Zn 2p was, on average over 2 shifts, 0.07 eV (5%) too small. In r²SCAN, a cell of twice the area moved six shifts in three clean stacks by up to 0.04 eV (4% of a shift of 1 eV), and a 4 × 4 mesh of k-points by up to 0.01. A shift between two layers includes this model's interface dipole. Its error can only be judged from the band offsets, which have the functional's own error too. Over this study's defects the size checks average 0.02, 0.03 and 0.07 eV at charges 0, ±1 and ±2 (about 9, 3 and 6% of the initial-state changes), though far-reaching forms have none. At ±3 and ±4, where few have one, the correction for the defect's images averages 0.4 eV (25%). No higher charge has one, so those are the least sure. ", "conventions": "A shift is positive where the binding energy is higher, and counts from a layer's mean line in the clean stack: O 1s and Zn 2p from that of the amorphous In₃GaZn₂O₈ and O 1s from that of the amorphous Al₂O₃. A mean line is that of the layer's regular inner atoms, with their mean initial state and the mean screening of up to three of them. A shift's initial-state part is that of the core's Kohn–Sham level in the ground state, and its final-state part is the rest, which comes from how the hole is screened. Where both layers have an element, each atom's shift counts from the layer in which it lies. No shift between the two layers is given, since this model's interface dipole is probably far from a real stack's. Each binding energy is calculated as a difference from the same line in a gas, and put on an absolute scale by the measured O 1s at 539.9 eV in H₂O (as given in Huang, J. Chem. Theory Comput., 20, 7990, 2024) and Zn 2p₃/₂ at 1029.1 eV in Zn (as given in J. Chem. Phys., 68, 696, 1978). A shift uses no measured value. The valence edge of amorphous In₃GaZn₂O₈ is its bulk's, at the layer's middle in the clean stack, in each functional's own bands, and a crystal's includes spin–orbit coupling. Its distance from this cell's last filled level is our DFT code's, with r²SCAN's for PBEsol. A measurement from the Fermi level is higher by that level's height over the edge. An IAO charge is an atom's charge in our DFT code's intrinsic atomic orbitals, in HSE06, without the hole. Atoms keep their numbers in the clean stack. A depth counts from the plane that divides two layers, which an interface's own atoms can lie on either side of. Interface 1 is amorphous In₃GaZn₂O₈ under amorphous Al₂O₃. Interface 2 is amorphous In₃GaZn₂O₈ over amorphous Al₂O₃. Added atoms follow the last. A change is an atom's binding energy with the defect, less its own in the clean stack. Places in Å count from the defect's centre, with z across the layers. A size check is what a cell of twice the area, relaxed again, would add to a line's initial-state part, going by the potential at that atom in our DFT code's HSE06. The values don't include it.", "mean_lines_of_the_clean_stack": [{"line": "Zn 2p", "layer": "amorphous In₃GaZn₂O₈", "inner_atoms": 12, "of_which_a_hole_counts_in_the_mean": 3, "shift_eV": "the zero", "Zn 2p₃/₂ binding energy from the valence edge of amorphous In₃GaZn₂O₈, eV": {"HSE06": 1019.12, "r²SCAN": 1019.8, "PBEsol": 1019.92}, "standard_deviation_of_their_initial_state_shifts_in_PBEsol_eV": 0.19, "slope_of_the_layer's_initial_state_shifts_along_z_in_PBEsol_eV_per_nm": 0.07, "part of the line that is screening by the other layers, in the continuum model, eV": 0.03}, {"line": "O 1s", "layer": "amorphous In₃GaZn₂O₈", "inner_atoms": 47, "of_which_a_hole_counts_in_the_mean": 3, "shift_eV": "the zero", "O 1s binding energy from the valence edge of amorphous In₃GaZn₂O₈, eV": {"HSE06": 527.79, "r²SCAN": 528.61, "PBEsol": 528.94}, "standard_deviation_of_their_initial_state_shifts_in_PBEsol_eV": 0.36, "slope_of_the_layer's_initial_state_shifts_along_z_in_PBEsol_eV_per_nm": 0.07, "part of the line that is screening by the other layers, in the continuum model, eV": 0.03}, {"line": "O 1s", "layer": "amorphous Al₂O₃", "inner_atoms": 37, "of_which_a_hole_counts_in_the_mean": 3, "shift_eV": "the zero", "standard_deviation_of_their_initial_state_shifts_in_PBEsol_eV": 0.4, "slope_of_the_layer's_initial_state_shifts_along_z_in_PBEsol_eV_per_nm": 0.36, "part of the line that is screening by the other layers, in the continuum model, eV": -0.06}], "the_same_atoms_in_the_clean_stack": [{"atom": "O242", "place": "7.1 Å into the amorphous In₃GaZn₂O₈ from interface 1", "bonds_angstrom": {"Zn57": 1.893, "In37": 2.019, "In30": 2.034}, "bond_angles_degrees": [102, 103, 154], "iao_charge": -1.01, "O 1s shift, eV": {"HSE06": -1.09, "r²SCAN": -1.04, "PBEsol": -0.97}, "parts_of_PBEsol's_shift_eV": {"initial_state": -1.11, "final_state": 0.14}}, {"atom": "Zn57", "place": "6.5 Å into the amorphous In₃GaZn₂O₈ from interface 2", "bonds_angstrom": {"O242": 1.893, "O68": 1.966, "O140": 1.988, "O232": 2.009}, "iao_charge": 1.53, "Zn 2p shift, eV": {"HSE06": -0.28, "r²SCAN": -0.26, "PBEsol": -0.23}, "parts_of_PBEsol's_shift_eV": {"initial_state": -0.28, "final_state": 0.05}}], "with_the_defect": [{"charge": "+1", "net_spin_moment_mu_B": 0, "Fermi levels at which our DFT code's HSE06 has it lowest of the charges that stayed at the defect, in eV over the valence edge of amorphous In₃GaZn₂O₈ where that layer comes nearest, in a gap of 2.26 eV": [0.0, 2.26], "place": "6.8 Å into the amorphous In₃GaZn₂O₈ from interface 2", "new_bonds_angstrom": {"O242–H271": 0.99}, "atoms_with_a_hole": [{"atom": "O242", "which": "bonded to the added H", "place": "7.3 Å into the amorphous In₃GaZn₂O₈ from interface 2", "bonds_angstrom": {"H271": 0.994, "Zn57": 2.0, "In30": 2.173, "In37": 2.179}, "iao_charge": -0.85, "O 1s shift, eV": {"HSE06": 1.48, "r²SCAN": 1.47, "PBEsol": 1.33}, "parts_of_PBEsol's_shift_eV": {"initial_state": 0.62, "final_state": 0.71}, "change_eV": {"HSE06": 2.57, "r²SCAN": 2.51, "PBEsol": 2.3}, "parts_of_PBEsol's_change_eV": {"initial_state": 1.74, "final_state": 0.56}, "size_check_eV": 0.01}, {"atom": "Zn57", "which": "2.4 Å from the defect's centre", "place": "6.6 Å into the amorphous In₃GaZn₂O₈ from interface 2", "bonds_angstrom": {"O68": 1.905, "O140": 1.959, "O242": 2.0, "O232": 2.002}, "iao_charge": 1.52, "Zn 2p shift, eV": {"HSE06": 0.55, "r²SCAN": 0.53, "PBEsol": 0.48}, "parts_of_PBEsol's_shift_eV": {"initial_state": 0.39, "final_state": 0.09}, "change_eV": {"HSE06": 0.83, "r²SCAN": 0.79, "PBEsol": 0.71}, "parts_of_PBEsol's_change_eV": {"initial_state": 0.67, "final_state": 0.04}, "size_check_eV": -0.01}], "near_atoms_angstrom": {"H271": [0.0, 0.0, 0.0], "O242": [-0.05, -0.88, 0.47], "O127": [0.36, 1.54, -0.53], "Zn57": [1.61, -1.71, -0.27], "In30": [0.75, -0.21, 2.37], "O75": [-2.56, -0.24, -0.09], "O140": [2.46, -0.45, 0.96], "In37": [-1.59, -2.15, -0.41], "In33": [-1.79, 1.85, -0.84], "O100": [-0.65, -1.71, -2.22], "O232": [2.1, -0.67, -1.9], "In4": [0.96, 1.2, -2.54], "O206": [-1.19, 0.6, 2.86], "O247": [-1.25, 1.29, -2.83], "Zn54": [0.67, 3.3, 0.24], "In36": [-2.88, -0.42, 2.02], "O237": [-1.33, 3.19, 0.79]}, "PBEsol's initial-state changes of the near atoms' lines, with no hole, eV": {"O242 1s": 1.74, "O127 1s": 0.51, "Zn57 2p": 0.67, "In30 3d": 0.49, "O75 1s": 0.19, "O140 1s": 0.37, "In37 3d": 0.55, "In33 3d": 0.19, "O100 1s": 0.26, "O232 1s": 0.23, "In4 3d": 0.26, "O206 1s": 0.24, "O247 1s": 0.18, "Zn54 2p": 0.3, "In36 3d": 0.18, "O237 1s": 0.21}}], "agreement_of_the_functionals_on_the_changes": {"margin": 0.1, "all methods": {"on_each_atom's_sign": {"agree": 2, "disagree": 0}, "on_each_pair's_order": {"agree": 1, "disagree": 0}}, "r²SCAN against HSE06": {"on_each_atom's_sign": {"agree": 2, "disagree": 0}, "on_each_pair's_order": {"agree": 1, "disagree": 0}, "mean_difference": -0.05, "mean_absolute_difference_as_percent_of_the_mean_size": 2.9, "mean_absolute_difference_in_changes_between_atoms_as_percent_of_their_mean_size": 1.1}, "PBEsol against HSE06": {"on_each_atom's_sign": {"agree": 2, "disagree": 0}, "on_each_pair's_order": {"agree": 1, "disagree": 0}, "mean_difference": -0.195, "mean_absolute_difference_as_percent_of_the_mean_size": 11.5, "mean_absolute_difference_in_changes_between_atoms_as_percent_of_their_mean_size": 8.6}}, "median minutes for one hole on 32 CPUs, with each functional starting from the last one's orbitals": {"PBEsol": 5.5, "r²SCAN": 5.7, "HSE06": 50.0}, "run_times": ["single points of the ground state in VASP, in PBEsol, then r²SCAN, then HSE06, 2 runs (270 to 271 atoms): 5,388 to 8,277 s each on 32 vCPUs (AMD EPYC).", "single points with a core hole in VASP, in PBEsol, then r²SCAN, then HSE06, 12 runs (270 to 271 atoms): 2,311 to 4,992 s each on 32 vCPUs (AMD EPYC, Intel Xeon)."]}